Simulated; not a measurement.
{"formula": "MnHfF6", "space_group": "C2/m", "property": "magnetic ordering temperature, exchange couplings and magnons", "method": {"name": "r²SCAN+U+rVV10 (U = 1.7 eV on Mn) fit to collinear orders' energies, with a classical Monte Carlo", "program": "The DFT code and UppASD 6.0.2", "known_error": "On oxides and fluorides with a U it was mostly too low, and came within a quarter of the measured ordering temperature for 7 of 9 in our first test but only 1 of 11 in a second, where it gave 0.1 to 2 times the measured one, and it was far too high for a ferromagnetic iodide."}, "notes": ["These values belong to the calculated collinear order, which may well not be the real one, and another order would have others.", "The couplings are from the energies of collinear orders, with the relaxed crystal held. 20 runs were made, in cells of up to 32 atoms. The k-meshes have 24 to 48 points.", "The model leaves out anisotropy, which can hold a collinear order against a small gain.", "The Curie–Weiss temperature is much rougher than an ordering temperature, and can have the wrong sign where couplings compete.", "A coupling's neighbours are the number of such pairs that an atom of its first site has, on average.", "With the same couplings, quantum spins S would have mean-field and Curie–Weiss temperatures (S + 1)/S times as large as these classical ones.", "With a U the couplings and magnons may still be too strong. Classical spins order too low, which can hide that in the temperature.", "The values leave out spin–orbit coupling.", "The remaining notes are on the crystal's structure and ground state.", "In our tests on five chlorides and bromides, the gap in r²SCAN with a U was up to 1.5 eV too narrow. We have tested no fluoride, whose gap may be several eV too narrow.", "r²SCAN+U+rVV10 can choose the wrong magnetic order, or give one to a crystal that really has none."], "caution": "Some of these results are doubtful; see the notes after them.", "structure": {"cell": {"a": 5.224, "b": 8.192, "c": 5.22, "beta": 101.99}, "sites": [["Mn", "2a", 0, 0, 0], ["Hf", "2d", 0, 0.5, 0.5], ["F", "4i", 0.25, 0, 0.7418], ["F", "8j", 0.2319, 0.3424, 0.7375]], "relaxed_in": "r²SCAN+U+rVV10 (U = 1.7 eV on Mn)", "starting_structure": "a calculated one from the Alexandria database"}, "values": {"curie_temperature_K": null, "mean_field_temperature_K": null, "curie_weiss_temperature_K": -0.96, "model_keeps_the_order": false, "magnon_bandwidth_meV": null, "mean_spins_with_what_they_induce_μB": {"Mn": 5.0}, "chief_couplings": [{"pair": "Mn–Mn", "distance_Å": 4.86, "neighbours": 4, "J_meV": 0.0}, {"pair": "Mn–Mn", "distance_Å": 5.22, "neighbours": 4, "J_meV": -0.01}, {"pair": "Mn–Mn", "distance_Å": 6.57, "neighbours": 2, "J_meV": 0.0}, {"pair": "Mn–Mn", "distance_Å": 6.72, "neighbours": 4, "J_meV": 0.0}, {"pair": "Mn–Mn", "distance_Å": 7.52, "neighbours": 4, "J_meV": 0.0}, {"pair": "Mn–Mn", "distance_Å": 8.12, "neighbours": 2, "J_meV": -0.1}]}, "ground_state": {"method": "r²SCAN+U+rVV10", "program": "dft", "energy_above_hull_meV_per_atom": 86, "magnetic_order": "ferromagnetic", "kind_of_order_is_decided_in_this_method": false}, "notes_on_the_results": {"notes": ["They are fitted to E = −Σ J e·e over pairs of unit vectors, so a positive J favours parallel spins. There are 7 couplings, out to 8.1 Å, which take in those of longer bonds. The fit misses the energies by 0.00 meV per spin, where those energies span 0.24 meV per spin. One of the orders lies 0.24 meV per spin below the calculated order.", "All of one atom's couplings add up to: Mn −0.25 meV.", "Cooled in UppASD, the model ends in another collinear order, 0.24 meV per spin below this order. In that state the Mn–Mn pairs at 5.22 Å that are parallel in this order have a mean cosine of 0.00, and the Mn–Mn pairs at 8.12 Å that are parallel in this order have a mean cosine of −1.00.", "In a classical Monte Carlo (UppASD) the cooled state orders at 0.37 K, against 0.88 K in mean field. Since that state isn't the collinear order that was calculated, neither of its temperatures is given as a value.", "The remaining notes are on the crystal's structure and ground state.", "Another structure of this formula, one from the Materials Project in space group Fm-3m, lies 50 meV per atom below the crystal.", "The magnetic order is undecided, since the lowest states are too close to rank with confidence.", "The gap depends on the order: in r²SCAN+U+rVV10 and on the same k-points, another state, with opposed spins and no net moment, has a gap that is 0.38 eV wider."]}, "run_times": {"this_property": ["r²SCAN+U+rVV10 single point, 6 runs (16 atoms, spin-polarised): from 16 s (45 k-points) to 27 s (48 k-points) on 4 vCPUs (Intel Xeon), summing to 2.0 min.", "r²SCAN+U+rVV10 single point, 14 runs (spin-polarised): from 5 s (16 atoms, 48 k-points) to 44 s (32 atoms, 24 k-points) on 16 vCPUs, summing to 4.1 min.", "UppASD, classical Heisenberg Monte Carlo temperature scan with the model's ground state (1 spin and 10 couplings per cell, supercells of some thousands of spins): 30 s on 16 vCPUs (AMD EPYC).", "Together these used 81 vCPU-minutes."]}}